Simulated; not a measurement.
{"formula": "MoTe2", "space_group": "P6_3mc", "property": "orbital make-up of the electronic states", "method": {"name": "r²SCAN+rVV10, with Löwdin's projections of the states", "program": "our DFT code", "known_error": "In our tests on 61 crystals, our DFT code and VASP agreed within 0.05 eV on a centre and 1 point on a share nine times in ten, but another choice of orbitals often changes a share by 10 to 60% of itself, and typically moves a centre by 0.1 eV, or by 0.3 for an early metal's d and 0.7 for a metal's p."}, "notes": ["Our DFT code projects the states on free atoms' orbitals, made orthogonal by Löwdin's method, and our own script averages over energy, so counts and shares are approximate.", "A shell's centre is the mean energy of the middle 80% of its filled states, over all its element's atoms, and its marks are the means around their 10% and 90% points. Its count includes its share of the bonds, so a formally empty shell has one too.", "Energies are from the valence-band top, and states are counted down to −17 eV. A shell may have gaps between its marks, so its centre is a mean and needn't be a level. Weight in a distant band can pull a mark far out, and the centre too.", "The shares of the highest filled and the lowest empty state are means over any states that are degenerate with them. Those within 0.3 eV can differ, since a flatter band nearby can outweigh that state.", "The rest of the states lies in shells that aren't named, such as most elements' outer s, or in no orbital, as between the atoms. Most metals' empty p shells aren't projected on, so their neighbours' counts and shares take in part of that weight.", "These states are calculated without spin–orbit coupling, which would split Te 5p.", "The remaining notes are on the crystal's structure and ground state.", "Without spin–orbit coupling, a narrow gap in r²SCAN+rVV10 of a compound of Sb, Te, Hg or Tl can be too wide as well as too narrow."], "structure": {"cell": {"a": 3.547, "c": 28.716}, "sites": [["Mo", "2b", "1/3", "2/3", 0], ["Mo", "2b", "1/3", "2/3", 0.2523], ["Te", "2a", 0, 0, 0.0624], ["Te", "2a", 0, 0, 0.4376], ["Te", "2b", "1/3", "2/3", 0.6899], ["Te", "2b", "1/3", "2/3", 0.8147]], "relaxed_in": "r²SCAN+rVV10", "starting_structure": "a calculated one from the Open Quantum Materials Database"}, "values": {"filled_shells": {"Mo 4d": {"electrons_per_atom": 5.4, "centre_eV": -2.29, "lower_mark_eV": -6.1, "upper_mark_eV": -0.5}, "Te 5s": {"electrons_per_atom": 1.8, "centre_eV": -11.32, "lower_mark_eV": -12.4, "upper_mark_eV": -7.0}, "Te 5p": {"electrons_per_atom": 4.1, "centre_eV": -3.06, "lower_mark_eV": -5.2, "upper_mark_eV": -0.9}}, "shares_within_0.3_eV_of_the_valence_band_top_percent": {"Mo 4d": 64, "Te 5p": 31, "Te 5s": 2, "the rest": 2}, "shares_within_0.3_eV_of_the_conduction_band_bottom_percent": {"Mo 4d": 71, "Te 5p": 23, "Te 5s": 2, "the rest": 5}, "shares_of_the_highest_filled_state_percent": {"Mo 4d": 68, "Te 5p": 25, "Te 5s": 5, "the rest": 2}, "shares_of_the_lowest_empty_state_percent": {"Mo 4d": 61, "Te 5p": 31, "Te 5s": 3, "the rest": 5}}, "ground_state": {"method": "r²SCAN+rVV10", "program": "our DFT code", "energy_above_hull_meV_per_atom": 8, "magnetic_order": "none"}, "notes_on_the_results": {"notes": ["The remaining notes are on the crystal's structure and ground state.", "The crystal lies 8 meV per atom above another structure of this formula, a measured one (COD 9009147) in space group P6_3/mmc."]}, "run_times": {"this_property": ["Our DFT code, r²SCAN+rVV10 single point with density of states (12 atoms, 192 k-points, 972-point k-mesh for the density of states): 36 s on 16 vCPUs (AMD EPYC)."]}}